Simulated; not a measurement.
{"formula": "TlZrS2F", "space_group": "P2_1/m", "property": "Bader charges", "method": {"name": "r²SCAN, with Bader's analysis of the density", "program": "our DFT code", "known_error": "In our tests on over 100 crystals, our DFT code's and VASP's mean charges of an element differed by 0.01 e in the median, and by about 0.3 e at most, in perchlorates, where our DFT code's match a calculation with all the electrons."}, "notes": ["Sites are numbered by element in the order of the structure's list, and are given only where an element's atoms differ by 0.05 e or more.", "A Bader charge is not an oxidation state: in a salt it's usually smaller, and in an alloy it also counts how the atoms share the space.", "Our own script averages the atoms' charges, and gives any maximum of the density on a bond between two like atoms of a non-metal or metalloid to those atoms.", "The values leave out spin–orbit coupling.", "The remaining notes are on the crystal's structure and ground state.", "The gap in r²SCAN is typically 20 to 30% too narrow, by our tests."], "values": {"mean_charges_e": {"Tl": 0.76, "Zr": 2.34, "S": -1.17, "F": -0.76}, "charges_of_unlike_sites_e": {"S1": -1.14, "S2": -1.2}, "mean_basin_volumes_Å3": {"Tl": 29.8, "Zr": 12.0, "S": 29.8, "F": 16.8}}, "structure": {"cell": {"a": 7.87, "b": 3.725, "c": 8.613, "beta": 108.28}, "sites": [["Tl", "2e", 0.2193, 0.25, 0.3027], ["Zr", "2e", 0.3287, 0.25, 0.82], ["S", "2e", 0.6471, 0.25, 0.3704], ["S", "2e", 0.6765, 0.25, 0.9672], ["F", "2e", 0.0637, 0.25, 0.7524]], "relaxed_in": "r²SCAN", "starting_structure": "a calculated one from the Alexandria database"}, "ground_state": {"method": "r²SCAN", "program": "our DFT code", "energy_above_hull_meV_per_atom": 20, "magnetic_order": "none"}, "run_times": {"this_property": ["Our DFT code, r²SCAN single point with Bader charges (10 atoms, 168 k-points): 19 s on 4 vCPUs (Intel Xeon)."]}}